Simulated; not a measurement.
{"formula": "TmAgSe2", "space_group": "P2_12_12_1", "property": "point defect", "of": {"defect": "F on Se's site", "site": ["Se", "4a", 0.2271, 0.585, 0.7258]}, "method": {"name": "HSE06 supercell at one k-point, with the atoms held where r²SCAN left them after a search in PBEsol, and corrected for its size", "program": "VASP 6.6.1, with our DFT code for the band gap and the permittivities, and pydefect 0.10.1 for the correction"}, "notes": ["Charges from +1 to −1 were calculated, in a supercell of 64 atoms whose images lie 10.8 Å apart. There, at one mean-value k-point, away from Γ, VASP relaxed twelve defect structures with PBEsol, and then, with r²SCAN, the best at each charge that the defect held. A relaxation stops, often at its first step in the second functional, once it is predicted to gain under 4 meV more in the first or 8 meV in the second, and that gain is counted. One that runs out of steps may have up to 50 meV left. The size correction (after Kumagai and Oba) uses a static permittivity of 14.7 to 17.6 by axis. Of two sites it is on the one that is lowest at a charge of +1, by 0.04 eV in PBEsol. Its other charges were started only there, and on another site its levels may differ.", "Only the nearest neighbours are listed, so longer bonds may be left out.", "The remaining notes are on the crystal's structure and ground state.", "Tm is calculated as trivalent, with its 4f electrons held in the core, so their moment and levels are left out. Its PAW file is pslibrary's, regenerated with an added f projector that was set by agreement with VASP.", "Tm's empty 4f level may really lie below the conduction band, and narrow the gap.", "r²SCAN puts Cu's and Ag's filled d levels too high, so such a compound's gap is typically 0.6 to 1.1 eV too narrow, and can close."], "structure": {"cell": {"a": 4.169, "b": 6.803, "c": 13.614}, "sites": [["Ag", "4a", 0.0122, 0.208, 0.3761], ["Tm", "4a", 0.2275, 0.7098, 0.3715], ["Se", "4a", 0.2271, 0.585, 0.7258], ["Se", "4a", 0.2324, 0.9846, 0.5276]], "relaxed_in": "r²SCAN", "starting_structure": "a calculated one from the Materials Project"}, "values": {"host_band_gap_eV": 2.05, "stable_charges": [1, -1], "transition_levels": [{"charges": "+1/-1", "above_valence_band_eV": 1.75, "below_conduction_band_eV": 0.31}]}, "ground_state": {"method": "r²SCAN", "program": "our DFT code", "energy_above_hull_meV_per_atom": 5, "magnetic_order_without_4f_moments": "none"}, "notes_on_the_results": {"notes": ["VASP then ran HSE06 on three of the defect's structures and on the perfect cell, with the atoms held. Those are the states that were stable in r²SCAN or might become so, and the hybrid hasn't tested any other charge. The valence-band top is the perfect cell's highest level, moved by r²SCAN's step from its k-point to the true top, and the gap of 2.1 eV is HSE06's by our DFT code. The 4f electrons of Tm are held in the core, so any band edge, level or trapping that they would bring is left out.", "As the Fermi level rises through the gap, the defect's charge goes from +1 to −1. (+1/−1) lies 1.75 eV above the valence-band top and 0.31 eV below the conduction-band bottom. It takes more than one electron at once (negative U), and there the charge 0 lies 0.27 eV higher by a hydrogen-like estimate.", "Counting from the valence-band top, the study from r²SCAN's energies, in the same gap, has (+1/−1) at 1.56 eV.", "At a charge of +1, it has 2 Tm at 2.17 Å, where Se had 2 Ag at 2.71 Å and 3 Tm at 2.83 Å (of which 2 Ag are now 3.92 to 4.17 Å away and 1 Tm is now 3.91 Å away), and lies 0.8 Å off the site, and 2 Ag atoms have moved 1.2 to 1.4 Å away from the defect's site. At a charge of −1, it has 2 Tm at 2.13 Å, where Se had 2 Ag at 2.71 Å and 3 Tm at 2.83 Å (of which 2 Ag are now 3.16 to 3.74 Å away and 1 Tm is now 4.10 Å away), and lies 1.4 Å off the site, and 2 Ag atoms have moved 1.4 to 1.6 Å off their sites.", "The remaining notes are on the crystal's structure and ground state.", "The crystal lies 5 meV per atom above another structure of this formula, one built by analogy with a form of TmAgTe₂, in space group P-42_1m."], "on_the_method": {"known_error": "Twenty donors' levels were 0.13 eV from measured ones on average, but the eight deeper than 0.1 eV were 0.3 off and the worst 1.2."}}, "run_times": {"this_property": ["Our DFT code, r²SCAN single point (16 atoms, 24 k-points): 23 s on 4 vCPUs (AMD EPYC).", "Our DFT code, HSE06 single point with band energies (16 atoms, 24 k-points, bands at 2 k-points): 3.6 min on 16 vCPUs (AMD EPYC).", "Our DFT code, r²SCAN single point with band energies (16 atoms, 64 k-points, bands at 4 k-points): 29 s on 4 vCPUs (AMD EPYC).", "Our DFT code, r²SCAN DFPT Γ-point phonons, permittivity and Born charges with their ground state (16 atoms, 48 k-points, 960-point k-mesh for the field's response in a reduced basis): 4.7 min on one H100 GPU.", "pydefect, finite-size charge corrections, 13 runs: 1 to 3 s each on 4 vCPUs (AMD EPYC), summing to 33 s.", "Its runs, timed or not, include those on the perfect crystal, and the semilocal search for the defect's structures."]}}